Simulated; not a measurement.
{"formula": "C11H14N2O", "space_group": "C2/c", "property": "Bader charges", "method": {"name": "r²SCAN+rVV10, with Bader's analysis of the density", "program": "our DFT code", "known_error": "In our tests on over 100 crystals, our DFT code's and VASP's mean charges of an element differed by 0.01 e in the median, and by about 0.3 e at most, in perchlorates, where our DFT code's match a calculation with all the electrons."}, "notes": ["Sites are numbered by element in the order of the structure's list, and are given only where an element's atoms differ by 0.05 e or more.", "A Bader charge is not an oxidation state: in a salt it's usually smaller, and in an alloy it also counts how the atoms share the space.", "Our own script averages the atoms' charges, and gives any maximum of the density on a bond between two like atoms of a non-metal or metalloid to those atoms.", "The remaining notes are on the crystal's structure and ground state.", "In a crystal of molecules, the gap in r²SCAN+rVV10 was typically 35 to 45% narrower than by G₀W₀ in our tests."], "structure": {"cell": {"a": 17.804, "b": 7.452, "c": 7.99, "beta": 109.87}, "sites": [["C", "4e", 0, 0.095, 0.25], ["C", "8f", 0.0395, 0.3999, 0.3283], ["C", "8f", 0.0425, 0.2123, 0.4088], ["C", "8f", 0.1242, 0.1406, 0.5203], ["C", "8f", 0.1581, 0.2495, 0.6929], ["C", "8f", 0.2411, 0.2101, 0.7896], ["H", "8f", 0.0032, 0.2089, 0.4897], ["H", "8f", 0.0437, 0.5084, 0.4226], ["H", "8f", 0.0897, 0.4142, 0.2796], ["H", "8f", 0.12, -0.0011, 0.5513], ["H", "8f", 0.1234, 0.2261, 0.7807], ["H", "8f", 0.1551, 0.3932, 0.6628], ["H", "8f", 0.1645, 0.15, 0.4433], ["O", "4e", 0, 0.9317, 0.25], ["N", "8f", 0.1919, 0.3178, 0.1364]], "relaxed_in": "r²SCAN+rVV10", "starting_structure": "a measured one from the Crystallography Open Database"}, "values": {"mean_charges_e": {"C": 0.28, "H": 0.06, "O": -1.22, "N": -1.34}, "charges_of_unlike_sites_e": {"C1": 1.01, "C2": 0.0, "C3": -0.02, "C4": 0.03, "C5": 0.08, "C6": 0.94, "H1": 0.07, "H2": 0.02, "H3": 0.02, "H4": 0.05, "H5": 0.11, "H6": 0.11, "H7": 0.02}, "mean_basin_volumes_Å3": {"C": 8.6, "H": 6.3, "O": 17.4, "N": 22.7}}, "ground_state": {"method": "r²SCAN+rVV10", "program": "our DFT code", "energy_above_hull_meV_per_atom": 181, "magnetic_order": "none"}, "notes_on_the_results": {"notes": ["The remaining notes are on the crystal's structure and ground state.", "Its volume ends 8% smaller than in the measured structure from which it began. The calculation leaves out thermal and zero-point expansion."]}, "run_times": {"this_property": ["Our DFT code, r²SCAN+rVV10 single point with Bader charges (56 atoms, 100 k-points): 19 s on 16 vCPUs (AMD EPYC)."]}}